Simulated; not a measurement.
{"formula": "CaFeSi2O6", "space_group": "P-1", "property": "relaxed structure and ground state", "method": {"name": "revPBE", "program": "dft", "in_general": "The crystal is relaxed with density functional theory in a plane-wave PAW code, using revPBE, a GGA functional, with spin. DFT starts from a learned potential's guess (PET-MAD or PET-OMat) where that lies near the starting structure, and from the starting structure too where the guess goes far. A few collinear magnetic orders are tried wherever a moment survives, and the relaxation keeps the starting symmetry unless such an order lowers it. All this is at 0 K, for perfectly ordered crystals, without zero-point energy, spin–orbit coupling, a Hubbard U or long-range dispersion forces."}, "notes": ["The crystal began in space group C2/c with 20 atoms in the primitive cell, and lost some of that symmetry."], "structure": {"cell": {"a": 5.312, "b": 6.756, "c": 6.873, "alpha": 83.8, "beta": 79.8, "gamma": 77.8}, "sites": [["Ca", "2i", 0.2362, 0.1967, 0.2906], ["Fe", "2i", 0.2836, 0.5837, 0.9212], ["Si", "2i", 0.2366, 0.1208, 0.8062], ["Si", "2i", 0.2647, 0.6958, 0.3877], ["O", "2i", 0.0011, 0.1302, 0.6673], ["O", "2i", 0.1457, 0.2933, 0.9665], ["O", "2i", 0.1845, 0.6228, 0.6161], ["O", "2i", 0.3306, 0.8885, 0.8885], ["O", "2i", 0.3374, 0.5248, 0.2256], ["O", "2i", 0.4989, 0.1672, 0.6383]], "relaxed_in": "revPBE", "starting_structure": "a measured one from the Crystallography Open Database", "before_relaxation": {"space_group": "C2/c", "cell": {"a": 9.845, "b": 9.029, "c": 5.245, "beta": 104.78}, "sites": [["Ca", "4e", 0, 0.1997, 0.25], ["Fe", "4e", 0, 0.5925, 0.25], ["Si", "8f", 0.2122, 0.0924, 0.7675], ["O", "8f", 0.1196, 0.4099, 0.1523], ["O", "8f", 0.1372, 0.2464, 0.6768], ["O", "8f", 0.1499, 0.0197, 0.0074]]}}, "values": {"volume_Å3_per_atom": 11.83, "density_g_per_cm3": 3.48, "formation_energy_eV_per_atom": -2.345, "band_gap_eV": 0.51, "least_direct_gap_eV": 0.51, "magnetic_order": "antiferromagnetic", "net_spin_moment_μB_per_formula_unit": 0.0, "largest_atomic_spin_moment_μB": 3.42}, "measured": ["Measured at 298 K, in space group C2/c: a = 9.845 Å, b = 9.029 Å, c = 5.245 Å and β = 104.78° (Redhammer, American Mineralogist, 2006; COD 9010072). The relaxed volume is 5.0% larger. The relaxed crystal is less symmetric than the measured one: its cell's shape differs by strains of up to 2.3%, and its atoms are displaced by up to 0.21 Å."], "notes_on_the_results": {"notes": ["Relaxed CaFeSi₂O₆: space group P-1, 20 atoms in the primitive cell, 11.83 Å³ per atom, 3.48 g/cm³", "Neighbours: Ca has 8 O at 2.32 to 2.94 Å. Fe has 6 O at 2.10 to 2.28 Å and 1 Fe at 2.69 Å [FeO₆ octahedron, angles 82 to 101°]. Si1 and Si2 have 4 O at 1.60 to 1.71 Å [SiO₄ tetrahedron, angles 103 to 118°]. O1 has 2 Si at 1.69 and 1.71 Å (136° apart) and 2 Ca at 2.70 and 2.73 Å. O2 and O5 have 1 Si at 1.63 Å, 2 Fe at 2.10 to 2.28 Å and 1 Ca at 2.36 to 2.37 Å. O3 and O4 have 1 Si at 1.60 to 1.62 Å, 1 Fe at 2.11 to 2.23 Å and 1 Ca at 2.32 to 2.39 Å. O6 has 2 Si at 1.69 and 1.71 Å (139° apart) and 2 Ca at 2.60 and 2.94 Å. The shortest Si–Si distance is 3.15 Å, Ca–Si 3.15 Å, Ca–Fe 3.26 Å and Fe–Si 3.31 Å.", "Formation energy: −2.345 eV per atom, from fcc Ca (space group Fm-3m), ferromagnetic bcc Fe (space group Im-3m), Si (space group Fd-3m) and O₂ molecules.", "Magnetism: antiferromagnetic, with no net moment. Spins are parallel out to 2.69 Å, and opposed in all of the Fe–Fe pairs at 3.40 Å. The spins form (101) layers 1.8 to 2.6 Å apart, two up and two down. The moments within atomic spheres, whose radii are about 0.4 of each atom's shortest bond and so grow with it, are Fe ±3.42, O5 ±0.08, O4 ±0.04 μB.", "This is the lowest state found from 12 collinear starts. On the structure relaxed from parallel spins, rougher runs with fewer k-points give the states these energies in meV per Fe, by the share of Fe–Fe pairs that are opposed: none at 3.06 Å and all at 5.92 Å, −1.9; none at 3.06 Å and half at 5.92 Å, −1.0; parallel, 0; 1/4 at 3.06 Å and half at 5.92 Å, +31; this order (half at 3.06 Å and all at 5.92 Å), +52; all at 3.06 Å and all at 5.92 Å, +95. With each relaxed and with the full k-points, this state lies 3.1 meV per Fe below parallel spins. The order that is lowest in the list ends 1.2 meV per Fe above this one. The list leaves out further states, from +52 up.", "This order ends lower than in the list, after a relaxation that strains the crystal by up to 1.9% and shifts atoms by up to 0.19 Å.", "Band gap (revPBE): 0.51 eV, direct. That is in the zone of the magnetic cell, which is twice as large as the crystal's primitive cell and folds its bands."]}, "run_times": {"this_calculation": ["revPBE single point, 7 runs (20 atoms): from 4 s (48 k-points, light settings) to 2.4 min (45 k-points, spin-polarised) on 4 vCPUs, summing to 4.0 min.", "revPBE single point, 14 runs (spin-polarised): from 5 s (40 atoms, 24 k-points, light settings) to 84 s (80 atoms, 20 k-points, light settings) on 16 vCPUs, summing to 5.5 min.", "revPBE relaxation, 2 runs (spin-polarised): 3.2 min (40 atoms, 48 k-points, 13 steps) and 3.8 min (20 atoms, 90 k-points, 16 steps) on 16 vCPUs.", "revPBE single point with band energies, 2 runs (40 atoms, 96 k-points, spin-polarised): 46 s (bands at 14 k-points) and 2.2 min (bands at 154 k-points) on 16 vCPUs (AMD EPYC).", "Together these used 4.4 vCPU-hours."]}}